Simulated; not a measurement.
{"formula": "Sr4Bi2O9", "space_group": "P2_1/c", "property": "point defect", "of": {"defect": "Cl on O's site", "site": ["O", "4e", 0.4623, 0.0336, 0.6907]}, "method": {"name": "HSE06 supercell at one k-point, with the atoms held where r²SCAN left them after a search in PBEsol, and corrected for its size", "program": "VASP 6.6.1, with our DFT code for the band gap and the permittivities, and pydefect 0.10.1 for the correction"}, "notes": ["Only the nearest neighbours are listed, so longer bonds may be left out.", "The remaining notes are on the crystal's structure and ground state.", "The gap in r²SCAN is typically 20 to 30% too narrow, by our tests."], "caution": "Some of these results are doubtful; see the notes after them.", "values": {"host_band_gap_eV": 2.36, "stable_charges": [1, 0], "further_charges_may_be_stable": true, "transition_levels": [{"charges": "+1/0", "above_valence_band_eV": null, "below_conduction_band_eV": null}]}, "structure": {"cell": {"a": 8.45, "b": 6.124, "c": 19.716, "beta": 114.96}, "sites": [["Sr", "4e", 0.0718, 0.0525, 0.8293], ["Sr", "4e", 0.1592, 0.001, 0.6673], ["Sr", "4e", 0.2499, 0.5528, 0.0097], ["Sr", "4e", 0.4177, 0.0477, 0.1667], ["Bi", "2a", 0, 0, 0], ["Bi", "2b", 0.5, 0, 0], ["Bi", "4e", 0.3303, 0.5069, 0.8376], ["O", "4e", 0.0912, 0.2107, 0.5548], ["O", "4e", 0.143, 0.6637, 0.5986], ["O", "4e", 0.1518, 0.0513, 0.3792], ["O", "4e", 0.194, 0.1896, 0.2462], ["O", "4e", 0.2166, 0.7133, 0.2788], ["O", "4e", 0.2256, 0.5388, 0.4666], ["O", "4e", 0.4623, 0.0336, 0.6907], ["O", "4e", 0.4697, 0.2046, 0.9065], ["O", "4e", 0.4967, 0.7176, 0.9353]], "relaxed_in": "r²SCAN", "starting_structure": "a guess, made by putting other elements into another crystal's structure, and relaxing or resizing it with learned potentials"}, "ground_state": {"method": "r²SCAN", "program": "our DFT code", "energy_above_hull_meV_per_atom": 0, "magnetic_order": "none"}, "notes_on_the_results": {"notes": ["Charges from +1 to −1 were calculated, in a supercell of 120 atoms whose images lie 10.4 Å apart. There, at one mean-value k-point, away from Γ, VASP relaxed twelve defect structures with PBEsol, and then, with r²SCAN, the best at each charge that the defect held. A relaxation stops, often at its first step in the second functional, once it is predicted to gain under 4 meV more in the first or 8 meV in the second, and that gain is counted. One that runs out of steps may have up to 50 meV left. The size correction (after Kumagai and Oba) uses a static permittivity of 16 to 25 by axis. Of three sites it is on the one that is lowest at a charge of +1, by 0.17 and 0.30 eV in PBEsol. Its other charges were started only there, and on another site its levels may differ. Of the nine sites that O has, only three were calculated.", "VASP then ran HSE06 on two of the defect's structures and on the perfect cell, with the atoms held. Those are the states that were stable in r²SCAN or might become so, and the hybrid hasn't tested any other charge. The valence-band top is the perfect cell's highest level, moved by r²SCAN's step from its k-point to the true top, and the gap of 2.4 eV is HSE06's by our DFT code. These values leave out spin–orbit coupling, which widens the ground state's gap by 0.03 eV.", "A carrier that is widely spread in r²SCAN isn't shown to be localised in the hybrid. In so small a cell its exchange with itself and the size correction then make its level too deep, so that isn't settled.", "As the Fermi level rises through the gap, the defect's charge goes from +1 to 0. (+1/0) isn't settled, and came out 1.97 eV above the valence-band top and 0.39 eV below the conduction-band bottom. No negative state was found to be stable in the gap.", "Counting from the valence-band top, the study from r²SCAN's energies, in the same gap, has (+1/0) not settled.", "At a charge of +1, it has 1 Bi at 2.61 Å, 5 Sr at 2.71 to 3.48 Å and 3 O at 2.99 to 3.16 Å, where O had 1 Bi at 2.06 Å, 4 Sr at 2.41 to 3.29 Å and 3 O at 2.88 to 3.00 Å, and lies 0.4 Å off the site. At a charge of 0, with one unpaired electron and 48% of the atoms' spin on four O and one Bi, it has 1 Bi at 2.59 Å, 5 Sr at 2.72 to 3.50 Å and 3 O at 3.02 to 3.16 Å, where O had 1 Bi at 2.06 Å, 4 Sr at 2.41 to 3.29 Å and 3 O at 2.88 to 3.00 Å, and lies 0.4 Å off the site.", "At a charge of 0 the structure wasn't relaxed in the hybrid, and may spread the electron too far in so polar a crystal, so its level may be deeper.", "At a charge of −1 the extra electrons spread widely from each of the search's usual starting structures that settled in PBEsol, whose conduction band lies too low. So four distorted starting structures were relaxed again at a k-point where that band lies 0.20 eV higher. None gave a settled structure with those electrons localised in the gap. A DX centre isn't ruled out."], "on_the_method": {"known_error": "Twenty donors' levels were 0.13 eV from measured ones on average, but the eight deeper than 0.1 eV were 0.3 off and the worst 1.2."}}, "run_times": {"this_property": ["Our DFT code, r²SCAN single point (60 atoms, 12 k-points): 12 s on 16 vCPUs (Intel Xeon).", "Our DFT code, HSE06 single point with band energies (60 atoms, 8 k-points, bands at 3 k-points): 4.8 min on 32 vCPUs (Intel Xeon).", "Our DFT code, r²SCAN single point with band energies (60 atoms, 30 k-points, bands at 4 k-points): 33 s on 16 vCPUs (Intel Xeon).", "Our DFT code, r²SCAN DFPT Γ-point phonons, permittivity and Born charges with their ground state (60 atoms, 24 k-points, further k-points of its own for the field's response): 22 min on 16 vCPUs (Intel Xeon).", "pydefect, finite-size charge corrections, 15 runs: 2 to 3 s each on 4 vCPUs, summing to 41 s.", "Its runs, timed or not, include those on the perfect crystal, and the semilocal search for the defect's structures."]}}